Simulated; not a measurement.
{"formula": "Y2Ni2Pt5Cu", "space_group": "P4/mbm", "property": "Bader charges", "method": {"name": "r²SCAN, with Bader's analysis of the density", "program": "our DFT code", "known_error": "In our tests on over 100 crystals, our DFT code's and VASP's mean charges of an element differed by 0.01 e in the median, and by about 0.3 e at most, in perchlorates, where our DFT code's match a calculation with all the electrons."}, "notes": ["A Bader charge is not an oxidation state: in a salt it's usually smaller, and in an alloy it also counts how the atoms share the space.", "Our own script averages the atoms' charges, and gives any maximum of the density on a bond between two like atoms of a non-metal or metalloid to those atoms.", "Electrons between the atoms, as in an electride, count as an atom's unless the density has a maximum there.", "The values leave out spin–orbit coupling.", "The remaining notes are on the crystal's structure and ground state.", "r²SCAN can give a metal moments that are too large, or that the real one lacks, and can choose the wrong order."], "structure": {"cell": {"a": 9.114, "c": 3.883}, "sites": [["Y", "4g", 0.1761, 0.6761, 0], ["Ni", "4g", 0.3764, 0.8764, 0], ["Pt", "2c", 0, 0.5, 0.5], ["Pt", "8j", 0.0655, 0.2033, 0.5], ["Cu", "2a", 0, 0, 0]], "relaxed_in": "r²SCAN", "starting_structure": "a calculated one from the Alexandria database"}, "values": {"mean_charges_e": {"Y": 1.82, "Ni": -0.01, "Pt": -0.77, "Cu": 0.25}, "mean_basin_volumes_Å3": {"Y": 13.3, "Ni": 11.1, "Pt": 19.9, "Cu": 12.6}}, "ground_state": {"method": "r²SCAN", "program": "our DFT code", "energy_above_hull_meV_per_atom": 37, "magnetic_order": "ferromagnetic"}, "run_times": {"this_property": ["Our DFT code, r²SCAN single point with Bader charges (20 atoms, 288 k-points, spin-polarised): 70 s on 16 vCPUs (Intel Xeon)."]}}